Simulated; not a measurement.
{"fragment": "C", "formula": "C", "covered_by": "Si*, 18 in the cell, or 16.1 a nm²", "face": "CoSi₂(111)", "about": "Part of a network of reactions for the thermal atomic layer deposition of CoSi2 on itself. The slab was cut from the crystal at rev-vdW-DF2's lattice (a = 5.349 Å), and is 10.7 Å thick, with its lowest 50% of atoms held and Si outermost. In rev-vdW-DF2 it had the lowest surface energy of 18 endings of 9 low-index faces that aren't polar, each in its smallest cell, at chemical potentials midway between those of the film's equilibria with its two neighbouring solids. In rev-vdW-DF2's tests of this slab with Cl, CO and an adatom, a finer k-mesh than the energies' moved an energy of adsorption by up to 0.02 eV (1.6%), a wider cell (where the site was the same) by 0.01 eV (1.2%), and more held layers by 0.09 eV (7.5%), where the percentages are of those energies' mean size.", "method": "Plane-wave PAW DFT in our DFT code. rev-vdW-DF2 made the structures and vibrations, from starts that learned potentials proposed, and r²SCAN+rVV10, optB88-vdW and RPBE are single points on those structures. optB88-vdW is close kin to rev-vdW-DF2, so their agreement shows little. RPBE has no dispersion, so it binds large fragments too weakly, to the slab and to each other. A star marks what is adsorbed. Energies are electronic, with no zero-point energy unless they say so. PET-MAD ran with D3 dispersion. The slab is Co36Si72, with its lowest 54 atoms held, in a cell of 1.12 nm² by 27.5 Å, with a dipole correction. Its k-mesh is 2×2 shifted for structures and 3×3 shifted for energies, which are extrapolated from a Gaussian smearing of 0.2 eV. Each energy had a search for lower electronic states. rev-vdW-DF2's also tested for a magnet, and the other methods have spin only where it found one. In a bond or a structure the slab's atoms are marked (s) and the layer's (l), and z is from the slab's highest atom under the layer alone. Atoms count as bonded within 1.22 times the sum of their covalent radii plus 0.1 Å, and hollows of different stacking aren't told apart. Wavenumbers are with the slab held still, so by the reduced mass the stretch of a bond to one of its atoms is too low, by up to about half where that atom is much the lighter. The layer is held still too, so the stretch of a heavy atom's bond to one of its light atoms can be several times too low. The layer serves as the surface. Its atoms stay near their places in the lowest arrangement found in which all touch the slab, and none of the slab's moves by over about 1.8 Å. Each energy is taken against that layer alone. Whatever the equation names is added to the whole layer. Whether such a layer would form, or last at a process's temperature, isn't tested here.", "the_layer_alone_in_rev-vdW-DF2": {"copies_by_their_bonds": {"Si to 1 Si": 9, "Si to 1 Co and 3 Si": 9}, "contacts_of_bonding_length_between_copies": {"Si–Si": 27}}, "known_errors": ["Against 9 binding energies of H, O and small molecules on Ru, Rh and Ir, derived from measurements, the mean absolute error was 0.33 eV (29% of the mean size) in rev-vdW-DF2, 0.49 (43%) in r²SCAN+rVV10, 0.33 (29%) in optB88-vdW and 0.29 (25%) in RPBE. In rev-vdW-DF2, all of them were too strong. RPBE's error is mostly that of NH₃ and two alkanes, which it binds too weakly or not at all. In rev-vdW-DF2, 7 differences between them of over 0.2 eV (0.61 on average) were 25% off, and 100% had the right sign. So rev-vdW-DF2 missed our pass mark (0.2 eV and 25%, with differences under 50% off and 85% right in sign). Trends between faces are barely tested. No measured case had a halogen, a precursor or a large ligand, or was on Mo or a compound.", "That check is of clean faces. Among spectators only two values were checked, water's binding among O on Ru and CO's barrier to burning among O on Rh (with 0.44 of a layer, against the measured 0.5), and the mean absolute error was 0.18 eV (20% of the mean size) in rev-vdW-DF2, 0.33 (37%) in r²SCAN+rVV10, 0.18 (21%) in optB88-vdW and 0.27 (30%) in RPBE. These are too few for a pass.", "A lower arrangement may exist. A fragment that is no step's reactant has seldom had such a start.", "Of 161 random states and tops on covered faces, a search twice as long from another seed found one lower by over 0.1 eV for 29 (18%), by 1.12 eV at most, and only a higher one for 25. It found one for 1 of the 2 that had none.", "In 14 random cases with no spin in the narrower cells, VASP's r²SCAN+rVV10 gave the saddles' heights over their two ends within 0.008 eV of this program's on average (1.0% of their mean size), and 0.04 eV at worst."], "search": "The learned potential PET-MAD relaxed 32 starts. Another learned potential relaxed the lowest again, with more starts. DFT relaxed 4 of the proposed structures.", "reaction": "CH4(g) → C* + 2 H2(g)", "its_energy_eV": {"covered": {"rev-vdW-DF2": 2.77, "r²SCAN+rVV10": 3.05, "optB88-vdW": 2.72, "RPBE": 3.22, "range": "0.50 eV, 17% of their mean size (0.33 eV without RPBE)", "signs": "agree"}, "clean": {"rev-vdW-DF2": 2.83, "r²SCAN+rVV10": 3.01, "optB88-vdW": 2.82, "RPBE": 3.2}}, "rise_from_the_clean_face_eV": {"rev-vdW-DF2": -0.06, "r²SCAN+rVV10": 0.04, "optB88-vdW": -0.1, "RPBE": 0.02, "range": "0.14 eV, of values near zero (0.14 eV without RPBE)", "signs": "differ"}, "in_rev-vdW-DF2": {"bonded": "C to 4 Si", "bonded_on_the_clean_face": "C to 2 Co and 2 Si", "bonds_to_the_slab_Å": {"C1–Si(l)": [1.88, 1.9, 1.9], "C1–Si(s)": [1.96]}, "bader_charge_e": -2.57, "work_function_eV": {"the_layer_alone": 5.13, "with_it": 5.1}, "wavenumbers_cm-1": "427 620 644", "structure_Å": "C1 0.00 0.00 1.85; Si(s) -0.49 0.28 -0.04; Si(l) -1.12 0.65 3.21; Si(l) -0.23 -1.86 1.58; Si(l) 1.50 1.14 1.58"}, "notes_on_the_results": {"doubts": ["C* moves an atom of the slab or the layer by 0.94 Å, so it doesn't simply lie on the face as that was cut.", "C* on the clean face moves an atom of the slab by 1.04 Å, so it doesn't simply lie on the face as that was cut."]}, "run_times": ["a search for a fragment's layers with the learned potential PET-MAD (134 atoms): 4,875 s on 16 vCPUs (AMD EPYC).", "anneals by molecular dynamics, and relaxations with a learned potential, and not DFT (126 atoms): 145 s on one shared H100.", "relaxations with a learned potential, and not DFT, 2 runs (126 to 127 atoms): 2 to 4 s each on one shared H100.", "rev-vdW-DF2 relaxation of a slab in our DFT code, 7 runs (126 to 127 atoms): 55 to 197 s each on 16 vCPUs (AMD EPYC, Intel Xeon).", "rev-vdW-DF2 single point on a slab in our DFT code, with a search for lower electronic states, 3 runs (126 to 127 atoms): 25 to 468 s each on 16 vCPUs (AMD EPYC).", "a search for a fragment's poses with the learned potential PET-MAD (127 atoms): 96 s on 16 vCPUs (AMD EPYC).", "r²SCAN+rVV10 single point on a slab in our DFT code, with a search for lower electronic states, 2 runs (126 to 127 atoms): 182 to 188 s each on 16 vCPUs (AMD EPYC).", "optB88-vdW single point on a slab in our DFT code, with a search for lower electronic states, 2 runs (126 to 127 atoms): 59 to 161 s each on 16 vCPUs (AMD EPYC, Intel Xeon).", "RPBE single point on a slab in our DFT code, with a search for lower electronic states, 2 runs (126 to 127 atoms): 35 to 60 s each on 16 vCPUs (AMD EPYC).", "rev-vdW-DF2 force constants of an adsorbate by finite differences in our DFT code (127 atoms): 98 s on 16 vCPUs (AMD EPYC)."]}